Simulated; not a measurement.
{"material": "ZrO2 with Ce on 12.5% of the cation sites, as a (001) film at -2% biaxial strain", "series": ["ZrO2 with n Ce on cation sites, in a cell of 32 formula units, as a (001) film at -2% strain: the number n changes", "Fluorite oxides with 4 Ce on cation sites, in a cell of 32 formula units, as a (001) film at -2% strain: the host changes", "ZrO2 with 4 X on cation sites, in a cell of 32 formula units, as a (001) film at -2% strain: the element X changes", "ZrO2 with 4 Ce on cation sites, in a cell of 32 formula units, as a (001) film: the strain changes"], "method": "Plane-wave PAW DFT in our DFT code, with static nuclei, in a neutral periodic cell of 32 formula units, Zr28Ce4O64. Structures were searched with the learned potential PET-MAD, which also proposed the steps, and relaxed on r²SCAN+rVV10's forces at the k-point (¼, ¼, ¼). Values in r²SCAN, PBEsol and LDA are each relaxed again in that functional, on its own lattice, and HSE06's are single points on the r²SCAN+rVV10 structures. Energies, gaps and charges are taken on four k-points that include Γ, after a search for lower electronic states, which also tries spin in the main method, and in the others if the gap is narrow. A gap is between the last filled and the first empty level there, a defect's included. The smooth cutoff is centred at 570 eV, or 510 eV in HSE06. The film is a bulk cell with no surfaces, whose plane is held at this strain from the same composition's stress-free polar phase (positive is tensile). It can stretch and shear out of that plane. The polar phase's long axis is a, its polar and spacer layers alternate along b, and its polar axis is c. Space groups are those of the pure oxides. Each phase was tested for a plateau by relaxing its atoms further, towards 0.001 eV/Å, and then its cell if they moved, and any fall of over 0.5 meV per formula unit was kept. The cations are in one fixed quasi-random arrangement. Coordinations are Hoppe's effective ones, with their weighted bond lengths. The search for the tetragonal phase leans against forms in which Hf and Zr lose their eighth bond, and of two searches for a sevenfold phase, one that keeps it whole is preferred to one that half collapses. Each rival phase is clamped to the same plane, in the lowest of the orientations that fit it best. The polar phase has the film's named orientation, and is listed again in its own lowest one, which is the fair match for its rivals. Lattices are in the first one's axes. The orientations that are tried follow the pure phase's shape and symmetry, so with dopants or vacancies an untried one can lie lower. The other methods keep the main one's orientations, which needn't be their lowest, as the functionals differ in how far they favour a denser one. A phase that wasn't found may last in an orientation that fits less well. Two cells' levels are lined up by the mean electrostatic potential at their O atoms. There is no vibrational, surface or interface energy.", "known_errors": ["The checks against measurements give mean differences, for r²SCAN+rVV10 unless another method is named. Our marks were set beforehand. A value's is in brackets, and changes between compositions or stresses have to be within 50% of their size, with 80% going the right way.", "The polar phase's lattice constants, against measured ones of HfO2 with Ce, Y or Zr and of ZrO2: 0.6% off on 16 values (mark 1%). This met our marks.", "The HSE06 gap, against a film of Hf0.5Zr0.5O2: 6% too high on 1 value (mark 10%). This met our marks.", "The tetragonal phase's energy over the monoclinic's at 0 K, against the heats of that change in hot HfO2 and ZrO2: 28% too high on 2 values (mark 30%); the change is 98% off. This missed our marks.", "Whether the dopants with which one lab found a high remanent polarisation (Y, La, Sr, Ba, Nd, Sm and Er) favour polar over monoclinic HfO2, at 6.25%, more than those with a low one (Al, Ga, In, Mg, Co and Ni): 42 of 42 pairs go the right way. This met our marks. The order within either group wasn't tested.", "Which way HfO2's phases move with more Y, Sr, Ba, Mg or Ce, against experiment: 5 of 6 go the right way. This met our marks. The wrong one is Mg's.", "Other dopants weren't checked, nor the effects of vacancies or strain.", "VASP's r²SCAN+rVV10 differs by 6% on 23 energies (of 36 meV per formula unit on average).", "In undoped crystals, on 33 energies (of 47 meV per formula unit on average), the differences from the RPA are 6% for r²SCAN+rVV10, 33% for r²SCAN, 13% for PBEsol, 35% for LDA and 50% for HSE06.", "A doped cell's stress-free phases are searched twice, the second time harder. So a lower form may remain.", "Another quasi-random arrangement of the dopants changed 84 energies between phases by 24% on average, and 28 meV per formula unit at most."], "doubts": ["Some of these results are doubtful; see the notes after them."], "energy_over_the_polar_phase_meV_per_formula_unit": {"monoclinic (P2₁/c)": {"r²SCAN+rVV10": -3.9, "r²SCAN": -17.5, "PBEsol": -16.3, "LDA": -4.9, "HSE06": -30.4, "methods_agree_on_the_sign": "yes"}, "antipolar orthorhombic (Pbca)": {"r²SCAN+rVV10": -33.2, "r²SCAN": -27.8, "PBEsol": -29.4, "LDA": -32.7, "HSE06": -22.6, "methods_agree_on_the_sign": "yes"}, "tetragonal (P4₂/nmc)": {"r²SCAN+rVV10": -8.4, "r²SCAN": -1.6, "PBEsol": -12.0, "LDA": -34.0, "HSE06": 1.3, "methods_agree_on_the_sign": "too close to tell"}, "best-oriented polar": {"r²SCAN+rVV10": -23.9, "r²SCAN": -22.7, "PBEsol": -23.0, "LDA": -24.5, "HSE06": -20.5, "methods_agree_on_the_sign": "yes"}}, "lowest_of_these": {"r²SCAN+rVV10": "antipolar", "r²SCAN": "antipolar", "PBEsol": "antipolar", "LDA": "tetragonal or antipolar (within 2 meV)", "HSE06": "monoclinic"}, "changes": {"from": "ZrO2 with Ce on 12.5% of the cation sites, as a (001) film at 0% biaxial strain", "the monoclinic (P2₁/c) phase's energy over that of the polar phase in the film's named orientation, in meV per formula unit": {"r²SCAN+rVV10": -0.9, "r²SCAN": -0.9, "PBEsol": 4.4, "LDA": 1.5, "HSE06": -2.2, "methods_agree_on_the_sign": "no"}, "the antipolar orthorhombic (Pbca) phase's energy over that of the polar phase in the film's named orientation, in meV per formula unit": {"r²SCAN+rVV10": -29.5, "r²SCAN": -28.4, "PBEsol": -28.2, "LDA": -29.7, "HSE06": -25.6, "methods_agree_on_the_sign": "yes"}, "the tetragonal (P4₂/nmc) phase's energy over that of the polar phase in the film's named orientation, in meV per formula unit": {"r²SCAN+rVV10": -21.8, "r²SCAN": -19.2, "PBEsol": -23.9, "LDA": -31.6, "HSE06": -19.0, "methods_agree_on_the_sign": "yes"}, "the best-oriented polar phase's energy over that of the polar phase in the film's named orientation, in meV per formula unit": {"r²SCAN+rVV10": -23.9, "r²SCAN": -22.7, "PBEsol": -23.0, "LDA": -24.5, "HSE06": -20.5, "methods_agree_on_the_sign": "yes"}, "the polar phase's gap, in eV": {"r²SCAN+rVV10": 0.09, "r²SCAN": 0.08, "PBEsol": 0.07, "LDA": 0.08, "HSE06": 0.12, "methods_agree_on_the_sign": "yes"}, "the polar phase's last filled and first empty levels, in eV": {"HSE06": [0.04, 0.16]}}, "phases": {"polar orthorhombic (Pca2₁)": {"search": "PET-MAD relaxed 17 starts, of which 17 kept this phase, and r²SCAN+rVV10 refined 1.", "r²SCAN+rVV10": {"a_b_c_A": [5.2, 5.01, 5.216], "angles_deg": [89.6, 90.0, 90.0], "volume_per_cation_site_A3": 33.97, "by_element": {"Ce": {"coordination": 6.8, "bond_A": 2.259, "bader_charge_e": 2.41}, "Zr": {"coordination": 6.8, "bond_A": 2.135, "bader_charge_e": 2.69}, "O": {"coordination": 3.4, "bond_A": 2.145, "bader_charge_e": -1.32}}, "mean_anion_shifts_from_fluorite_A": {"tetragonal_along_a": 0.328, "polar_along_c": 0.274, "antipolar_along_c": 0.273}, "mean_stress_in_the_plane_GPa": -9.1, "rms_shift_from_the_pure_phase_A": 0.11}, "r²SCAN": {"a_b_c_A": [5.217, 5.021, 5.226], "angles_deg": [89.6, 90.0, 90.0]}, "PBEsol": {"a_b_c_A": [5.184, 5.0, 5.204], "angles_deg": [89.5, 90.0, 90.0]}, "LDA": {"a_b_c_A": [5.138, 4.967, 5.171], "angles_deg": [89.5, 90.0, 90.0]}, "gap_eV": {"r²SCAN+rVV10": 2.39, "r²SCAN": 2.35, "PBEsol": 2.1, "LDA": 2.16, "HSE06": 3.99}}, "monoclinic (P2₁/c)": {"search": "PET-MAD relaxed 20 starts, of which 20 kept this phase, and r²SCAN+rVV10 refined 4.", "r²SCAN+rVV10": {"a_b_c_A": [5.2, 5.01, 5.455], "angles_deg": [90.0, 98.2, 90.0], "volume_per_cation_site_A3": 35.16, "by_element": {"Ce": {"coordination": 6.5, "bond_A": 2.249, "bader_charge_e": 2.41}, "Zr": {"coordination": 6.6, "bond_A": 2.13, "bader_charge_e": 2.68}, "O": {"coordination": 3.3, "bond_A": 2.143, "bader_charge_e": -1.32}}, "mean_stress_in_the_plane_GPa": -6.7}, "r²SCAN": {"a_b_c_A": [5.217, 5.021, 5.478], "angles_deg": [90.0, 98.4, 90.0]}, "PBEsol": {"a_b_c_A": [5.184, 5.0, 5.448], "angles_deg": [90.0, 98.8, 90.0]}, "LDA": {"a_b_c_A": [5.138, 4.967, 5.391], "angles_deg": [90.0, 98.5, 90.0]}, "gap_eV": {"r²SCAN+rVV10": 2.55, "r²SCAN": 2.54, "PBEsol": 2.29, "LDA": 2.31, "HSE06": 4.15}, "last_filled_and_first_empty_levels'_shifts_from_the_polar_phase_eV": {"HSE06": [-0.18, -0.01]}}, "antipolar orthorhombic (Pbca)": {"search": "PET-MAD relaxed 19 starts, of which 19 kept this phase, and r²SCAN+rVV10 refined 1.", "r²SCAN+rVV10": {"a_b_c_A": [5.2, 5.01, 5.308], "volume_per_cation_site_A3": 34.57, "by_element": {"Ce": {"coordination": 6.8, "bond_A": 2.268, "bader_charge_e": 2.41}, "Zr": {"coordination": 6.8, "bond_A": 2.153, "bader_charge_e": 2.69}, "O": {"coordination": 3.4, "bond_A": 2.162, "bader_charge_e": -1.33}}, "mean_stress_in_the_plane_GPa": -0.3}, "r²SCAN": {"a_b_c_A": [5.217, 5.021, 5.318]}, "PBEsol": {"a_b_c_A": [5.184, 5.0, 5.295]}, "LDA": {"a_b_c_A": [5.138, 4.967, 5.258]}, "gap_eV": {"r²SCAN+rVV10": 2.42, "r²SCAN": 2.38, "PBEsol": 2.14, "LDA": 2.2, "HSE06": 4.0}, "last_filled_and_first_empty_levels'_shifts_from_the_polar_phase_eV": {"HSE06": [-0.16, -0.15]}}, "tetragonal (P4₂/nmc)": {"search": "PET-MAD relaxed 19 starts, of which 19 kept this phase, and r²SCAN+rVV10 refined 3.", "r²SCAN+rVV10": {"a_b_c_A": [5.2, 5.01, 5.248], "angles_deg": [89.9, 90.0, 90.0], "volume_per_cation_site_A3": 34.18, "by_element": {"Ce": {"coordination": 7.6, "bond_A": 2.297, "bader_charge_e": 2.41}, "Zr": {"coordination": 6.6, "bond_A": 2.153, "bader_charge_e": 2.69}, "O": {"coordination": 3.4, "bond_A": 2.17, "bader_charge_e": -1.33}}, "mean_stress_in_the_plane_GPa": -2.5, "rms_shift_from_the_pure_phase_A": 0.08, "share_of_Hf_and_Zr_with_eight_bonds_of_those_that_vacancies_allow": 1}, "r²SCAN": {"a_b_c_A": [5.217, 5.021, 5.277], "angles_deg": [89.9, 90.1, 90.0]}, "PBEsol": {"a_b_c_A": [5.184, 5.0, 5.219]}, "LDA": {"a_b_c_A": [5.138, 4.967, 5.151]}, "gap_eV": {"r²SCAN+rVV10": 2.6, "r²SCAN": 2.55, "PBEsol": 2.32, "LDA": 2.39, "HSE06": 4.09}, "last_filled_and_first_empty_levels'_shifts_from_the_polar_phase_eV": {"HSE06": [-0.19, -0.08]}}, "best-oriented polar": {"search": "PET-MAD relaxed 18 starts, of which 18 kept this phase, and r²SCAN+rVV10 refined 2.", "r²SCAN+rVV10": {"a_b_c_A": [5.2, 5.01, 5.331], "volume_per_cation_site_A3": 34.73, "by_element": {"Ce": {"coordination": 6.7, "bond_A": 2.269, "bader_charge_e": 2.41}, "Zr": {"coordination": 6.7, "bond_A": 2.147, "bader_charge_e": 2.69}, "O": {"coordination": 3.4, "bond_A": 2.157, "bader_charge_e": -1.33}}, "mean_stress_in_the_plane_GPa": -1.5}, "r²SCAN": {"a_b_c_A": [5.217, 5.021, 5.348]}, "PBEsol": {"a_b_c_A": [5.184, 5.0, 5.316]}, "LDA": {"a_b_c_A": [5.138, 4.967, 5.273]}, "gap_eV": {"r²SCAN+rVV10": 2.33, "r²SCAN": 2.29, "PBEsol": 2.05, "LDA": 2.11, "HSE06": 3.91}, "last_filled_and_first_empty_levels'_shifts_from_the_polar_phase_eV": {"HSE06": [-0.05, -0.13]}}, "non-polar orthorhombic (Pbcn)": {"not_found": "It wasn't found without stress, so it wasn't tried as a film."}}, "r²SCAN+rVV10_structure_of_the_polar_phase": {"cell_A": [[10.401, 0.0, 0.0], [0.0, 10.02, 0.0], [0.003, 0.081, 10.431]], "fractional_positions": {"Ce": "0.0108 0.0001 0.0063; 0.2419 0.4999 0.2578; 0.5087 0.5018 0.5082; 0.4912 0.7537 0.7596", "Zr": "0.0142 0.0098 0.4978; 0.9829 0.2434 0.2503; 0.9837 0.2430 0.7496; 0.0164 0.5097 0.9978; 0.0126 0.5113 0.5043; 0.9829 0.7370 0.2516; 0.9837 0.7414 0.7462; 0.2366 0.0092 0.2524; 0.2299 0.0131 0.7465; 0.2654 0.2375 0.9927; 0.2644 0.2374 0.4987; 0.2336 0.5110 0.7498; 0.2645 0.7379 0.0043; 0.2641 0.7484 0.5025; 0.5188 0.0113 0.9993; 0.5172 0.0142 0.4938; 0.4838 0.2371 0.2407; 0.4845 0.2372 0.7495; 0.5134 0.5035 0.0016; 0.4864 0.7453 0.2502; 0.7355 0.0097 0.2493; 0.7368 0.0136 0.7449; 0.7662 0.2445 0.9997; 0.7691 0.2415 0.4962; 0.7329 0.5107 0.2490; 0.7391 0.5066 0.7527; 0.7641 0.7363 0.9984; 0.7647 0.7429 0.4982", "O": "0.1355 0.1469 0.1278; 0.1181 0.1502 0.3752; 0.1295 0.1496 0.6239; 0.1212 0.1496 0.8701; 0.0648 0.4073 0.1742; 0.1769 0.4111 0.4481; 0.0663 0.4140 0.6866; 0.1838 0.4101 0.9290; 0.1252 0.6517 0.1234; 0.1141 0.6495 0.3814; 0.1310 0.6489 0.6268; 0.1170 0.6450 0.8740; 0.0690 0.9110 0.2000; 0.1854 0.9194 0.4376; 0.0634 0.9133 0.6787; 0.1852 0.9043 0.9226; 0.3824 0.0994 0.1211; 0.3697 0.1071 0.3716; 0.3811 0.1093 0.6203; 0.3696 0.1003 0.8704; 0.3242 0.3353 0.1582; 0.4122 0.3475 0.3986; 0.3263 0.3487 0.6665; 0.4334 0.3366 0.9235; 0.3891 0.6106 0.1250; 0.3672 0.6217 0.3786; 0.3731 0.6125 0.6304; 0.3651 0.6022 0.8818; 0.3137 0.8389 0.1863; 0.4347 0.8472 0.4299; 0.3148 0.8507 0.6755; 0.4299 0.8412 0.9492; 0.6329 0.1445 0.1215; 0.6184 0.1490 0.3705; 0.6328 0.1554 0.6213; 0.6187 0.1447 0.8734; 0.5669 0.4095 0.1777; 0.6822 0.4058 0.4240; 0.5718 0.4095 0.6976; 0.6847 0.4095 0.9346; 0.6330 0.6467 0.1272; 0.6217 0.6520 0.3733; 0.6408 0.6424 0.6276; 0.6218 0.6361 0.8831; 0.5708 0.9123 0.1786; 0.6849 0.9136 0.4256; 0.5704 0.9252 0.6687; 0.6753 0.9009 0.9152; 0.8779 0.1132 0.1309; 0.8686 0.1054 0.3754; 0.8828 0.1071 0.6235; 0.8620 0.1112 0.8714; 0.8161 0.3435 0.1795; 0.9332 0.3433 0.4266; 0.8202 0.3438 0.6728; 0.9337 0.3407 0.9280; 0.8805 0.6048 0.1249; 0.8664 0.6056 0.3754; 0.8831 0.6079 0.6260; 0.8689 0.6016 0.8757; 0.8245 0.8490 0.1658; 0.9321 0.8412 0.4286; 0.8152 0.8431 0.6751; 0.9255 0.8332 0.9179"}}, "notes_on_the_results": {"doubts": ["The cell that is listed as the monoclinic phase is strongly distorted, and lies 44% of the way to the tetragonal phase."]}, "run_times": ["one phase's search with PET-MAD, and its r²SCAN+rVV10 relaxations in our DFT code, 5 runs (96 atoms): 202 to 486 s each on 4 vCPUs (AMD EPYC).", "one phase's search with PET-MAD, and its r²SCAN+rVV10 relaxations in our DFT code, 5 runs (96 atoms): 150 to 387 s each on 8 vCPUs (AMD EPYC).", "tighter r²SCAN+rVV10 relaxations of the phases in our DFT code, 6 runs (96 atoms): 51 to 80 s each on 8 vCPUs (AMD EPYC, AMD EPYC 9755).", "one phase's r²SCAN+rVV10 relaxations in our DFT code as a clamped film, with starts and steps from PET-MAD, 5 runs (96 atoms): 129 to 442 s each on 8 vCPUs (AMD EPYC, AMD EPYC 9755).", "r²SCAN+rVV10 single points in our DFT code, with a search for lower electronic states and Bader charges (96 atoms): 1,770 s on 8 vCPUs (AMD EPYC 9755).", "the phases, bands and saddle relaxed again in r²SCAN, in our DFT code, with steps from PET-MAD (96 atoms): 1,582 s on 8 vCPUs (AMD EPYC 9755).", "tighter r²SCAN relaxations of the phases in our DFT code (96 atoms): 279 s on 8 vCPUs (AMD EPYC 9755).", "r²SCAN single points in our DFT code, with a search for lower electronic states (96 atoms): 1,123 s on 8 vCPUs (AMD EPYC 9755).", "the phases, bands and saddle relaxed again in PBEsol, in our DFT code, with steps from PET-MAD (96 atoms): 1,265 s on 8 vCPUs (AMD EPYC 9755).", "tighter PBEsol relaxations of the phases in our DFT code (96 atoms): 237 s on 8 vCPUs (AMD EPYC 9755).", "PBEsol single points in our DFT code, with a search for lower electronic states (96 atoms): 490 s on 8 vCPUs (AMD EPYC 9755).", "the phases, bands and saddle relaxed again in LDA, in our DFT code, with steps from PET-MAD (96 atoms): 2,203 s on 8 vCPUs (AMD EPYC 9755).", "tighter LDA relaxations of the phases in our DFT code (96 atoms): 151 s on 8 vCPUs (AMD EPYC 9755).", "LDA single points in our DFT code, with a search for lower electronic states (96 atoms): 602 s on 8 vCPUs (AMD EPYC 9755).", "HSE06 single points in our DFT code, with a search for lower electronic states (96 atoms): 88 s on one H100."]}